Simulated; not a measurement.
{"formula": "Hf6C3O2N", "space_group": "C2/m", "property": "Bader charges", "method": {"name": "r²SCAN, with Bader's analysis of the density", "program": "our DFT code", "known_error": "In our tests on over 100 crystals, our DFT code's and VASP's mean charges of an element differed by 0.01 e in the median, and by about 0.3 e at most, in perchlorates, where our DFT code's match a calculation with all the electrons."}, "notes": ["A Bader charge is not an oxidation state: in a salt it's usually smaller, and in an alloy it also counts how the atoms share the space.", "Our own script averages the atoms' charges, and gives any maximum of the density on a bond between two like atoms of a non-metal or metalloid to those atoms.", "Electrons between the atoms, as in an electride, count as an atom's unless the density has a maximum there.", "The values leave out spin–orbit coupling."], "structure": {"cell": {"a": 5.62, "b": 9.741, "c": 5.648, "beta": 109.44}, "sites": [["Hf", "4i", 0.2655, 0, 0.7623], ["Hf", "8j", 0.2498, 0.1613, 0.2322], ["C", "2a", 0, 0, 0], ["C", "4g", 0, 0.3324, 0], ["O", "4h", 0, 0.1665, 0.5], ["N", "2d", 0, 0.5, 0.5]], "relaxed_in": "r²SCAN", "starting_structure": "a calculated one from the Alexandria database"}, "values": {"mean_charges_e": {"Hf": 1.98, "C": -2.28, "O": -1.52, "N": -1.99}, "mean_basin_volumes_Å3": {"Hf": 11.5, "C": 13.4, "O": 11.9, "N": 12.9}}, "ground_state": {"method": "r²SCAN", "program": "our DFT code", "energy_above_hull_meV_per_atom": 70, "magnetic_order": "none"}, "run_times": {"this_property": ["Our DFT code, r²SCAN single point with Bader charges (12 atoms, 600 k-points): 38 s on 16 vCPUs (Intel Xeon)."]}}